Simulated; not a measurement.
{"formula": "Sc4OsCu2Ga", "space_group": "R-3m", "property": "orbital make-up of the electronic states", "method": {"name": "r²SCAN, with Löwdin's projections of the states", "program": "our DFT code", "known_error": "In our tests on 61 crystals, our DFT code and VASP agreed within 0.05 eV on a centre and 1 point on a share nine times in ten, but another choice of orbitals often changes a share by 10 to 60% of itself, and typically moves a centre by 0.1 eV, or by 0.3 for an early metal's d and 0.7 for a metal's p."}, "notes": ["Our DFT code projects the states on free atoms' orbitals, made orthogonal by Löwdin's method, and our own script averages over energy, so counts and shares are approximate.", "A shell's centre is the mean energy of the middle 80% of its filled states, over all its element's atoms, and its marks are the means around their 10% and 90% points. Its count includes its share of the bonds, so a formally empty shell has one too.", "Energies are from the Fermi level, and states are counted down to −12 eV, or −17 for Sc 3d, Ga 4s and Ga 4p. A shell may have gaps between its marks, so its centre is a mean and needn't be a level. Weight in a distant band can pull a mark far out, and the centre too.", "Densities of states are of both spins, and are converged to about 5%, except beside narrow peaks and in dips. Those at the Fermi level are averaged over about 0.1 eV, so beside a steep edge they take in its tail.", "The rest of the states lies in shells that aren't named, such as most elements' outer s, or in no orbital, as between the atoms. Most metals' empty p shells aren't projected on, so their neighbours' counts and shares take in part of that weight.", "The d shell of Sc is wide enough to take in part of the neighbours' states, so its weight in the filled states and at the Fermi level can be too high.", "These states are calculated without spin–orbit coupling, which would split Os 5d."], "values": {"filled_shells": {"Sc 3d": {"electrons_per_atom": 1.9, "centre_eV": -2.06, "lower_mark_eV": -4.2, "upper_mark_eV": -0.4}, "Os 5d": {"electrons_per_atom": 7.3, "centre_eV": -2.16, "lower_mark_eV": -3.6, "upper_mark_eV": -1.3}, "Cu 3d": {"electrons_per_atom": 9.7, "centre_eV": -3.23, "lower_mark_eV": -3.6, "upper_mark_eV": -2.4}, "Ga 4s": {"electrons_per_atom": 1.3, "centre_eV": -6.51, "lower_mark_eV": -7.7, "upper_mark_eV": -3.1}, "Ga 4p": {"electrons_per_atom": 2.9, "centre_eV": -2.16, "lower_mark_eV": -4.6, "upper_mark_eV": -0.5}}, "states_at_the_fermi_level_per_eV_per_atom": 0.54, "mean_states_per_eV_per_atom_in_ranges_from_the_fermi_level": {"−1.5 to 0 eV": 0.57, "−0.3 to 0 eV": 0.49, "0 to 0.3 eV": 0.56, "0 to 1.5 eV": 0.52}, "shares_at_the_fermi_level_percent": {"Sc 3d": 58, "Ga 4p": 6, "Cu 3d": 6, "Os 5d": 6, "the rest": 23}, "states_at_the_fermi_level_per_eV_per_atom_of_its_element": {"Sc 3d": 0.63, "Os 5d": 0.25, "Cu 3d": 0.14, "Ga 4s": 0.019, "Ga 4p": 0.28}}, "structure": {"cell": {"a": 4.596, "c": 22.662}, "sites": [["Sc", "6c", 0, 0, 0.1204], ["Sc", "6c", 0, 0, 0.3712], ["Os", "3a", 0, 0, 0], ["Cu", "6c", 0, 0, 0.2495], ["Ga", "3b", 0, 0, 0.5]], "relaxed_in": "r²SCAN", "starting_structure": "a calculated one from the Alexandria database"}, "ground_state": {"method": "r²SCAN", "program": "our DFT code", "energy_above_hull_meV_per_atom": 0, "magnetic_order": "none"}, "notes_on_the_results": {"notes": ["Within 1.5 eV of the Fermi level the density of states, per eV and atom and averaged over about 0.1 eV, is highest (0.87) at the upper end of that range. Within 1.5 eV of the Fermi level it is lowest (0.19) at +1.15 eV."]}, "run_times": {"this_property": ["Our DFT code, r²SCAN single point with density of states (8 atoms, 9×9×9 k-mesh, 17×17×17 k-mesh for the density of states): 25 s on 16 vCPUs (Intel Xeon)."]}}